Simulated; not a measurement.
{"formula": "Pd2PtGe", "space_group": "Fmmm", "property": "relaxed structure and formation energy", "method": {"name": "r²SCAN", "program": "our DFT code", "known_error": "On alloys and other crystals with few anions or none in our tests, it missed measured formation enthalpies by 0.05 eV per atom and volumes by 1.5% on average. Its competing phases and elements may have used any of our builds. Put on one zero, their energies agreed within 0.13 meV per atom in nine of ten, but about one magnetic run in fifty ended in another state."}, "notes": ["A learned potential took the relaxation's first steps, and DFT finished it. No distortion of lower symmetry was looked for, except any that an order of spins or orbitals brings, so the crystal may be unstable against one.", "The values with spin–orbit coupling rest on a further run, with no atom moved. All the others leave it out. In our tests on six compounds, our DFT code and VASP differed by 0.01 eV per atom on average in the coupling's effect on the formation energy.", "The hull is built from a list of measured and predicted phases of these elements, in the same method. Most of those were relaxed by a learned potential and then loosely by DFT, which in a few left the potential's cell as it was.", "In our tests the cohesive energies of 22 transition metals missed by 0.4 eV per atom on average, and a compound carries its elements' errors in proportion.", "The states at the Fermi level are averaged over about 0.1 eV.", "A label such as Pd1 counts that element's sites, in the structure's order.", "The formation energy is relative to fcc Pd (ferromagnetic in r²SCAN, unlike the real metal; the moments lower that metal by about 10 meV per Pd atom), fcc Pt and diamond Ge.", "Our list of phases has no other structure of this formula, so none was compared."], "values": {"formation_energy_eV_per_atom": -0.39, "energy_above_hull_meV_per_atom": 16, "cohesive_energy_eV_per_atom": 4.83, "band_gap_eV": 0.0, "states_at_fermi_level_per_eV_per_atom": 0.15, "unenhanced_sommerfeld_coefficient_mJ_per_K2_per_mol_of_atoms": 0.34, "density_g_per_cm3": 13.26, "volume_Å3_per_atom": 15.04, "magnetic_order": "none", "formation_energy_with_spin_orbit_eV_per_atom": -0.374, "band_gap_with_spin_orbit_eV": 0.0, "states_at_fermi_level_with_spin_orbit_per_eV_per_atom": 0.16, "dimensions_of_bonding": 3, "is_polar": false, "nearest_neighbours_Å": {"Pt–Ge": 2.48, "Pd–Ge": 2.49}, "neighbours": {"Pd1": "4 Ge at 2.75 Å, 4 Pt at 2.82 Å and 4 Pd at 2.82 Å [distorted cuboctahedron]", "Pd2": "4 Ge (2 at 2.49 and 2 at 3.12 Å, the nearest two 108° apart), 4 Pt (2 at 2.80 and 2 at 2.84 Å) and 5 Pd (4 at 2.82 and 1 at 2.94 Å)", "Pt": "4 Ge (2 at 2.48 and 2 at 3.13 Å, the nearest two 106° apart), 8 Pd (2 at 2.80, 4 at 2.82 and 2 at 2.84 Å) and 1 Pt at 2.99 Å", "Ge": "4 Pt (2 at 2.48 and 2 at 3.13 Å) and 8 Pd (2 at 2.49, 4 at 2.75 and 2 at 3.12 Å) [distorted cuboctahedron]"}, "shortest_distances_of_other_pairs_Å": {"Ge–Ge": 3.88}, "lowest_mixture_of_other_formulas": [{"formula": "Pd3Ge", "space_group": "Pnma", "share_of_atoms": 0.5, "formation_energy_eV_per_atom": -0.439, "structure_is_by_analogy": true}, {"formula": "PdPtGe", "space_group": "P-62m", "share_of_atoms": 0.375, "formation_energy_eV_per_atom": -0.497, "structure_is_from": "Alexandria"}, {"formula": "Pt", "share_of_atoms": 0.125}], "energy_above_that_mixture_meV_per_atom": 16}, "structure": {"cell": {"a": 7.765, "b": 7.771, "c": 7.976}, "sites": [["Pd", "8f", 0.25, 0.25, 0.25], ["Pd", "8g", 0.189, 0, 0], ["Pt", "8h", 0, 0.3074, 0], ["Ge", "8i", 0, 0, 0.2528]], "relaxed_in": "r²SCAN", "before_relaxation": {"source": "a calculated one, made by putting other elements into a structure from the Materials Project or the Crystallography Open Database and relaxing it with the learned potential PET-OMat", "space_group": "Fmmm", "cell": {"a": 7.799, "b": 7.803, "c": 8.112}, "sites": [["Pd", "8f", 0.25, 0.25, 0.25], ["Pd", "8g", 0.189, 0, 0], ["Pt", "8h", 0, 0.3074, 0], ["Ge", "8i", 0, 0, 0.252]]}}, "notes_on_the_results": {"notes": ["The relaxed crystal is itself among the listed phases, one from Alexandria.", "No lower state came from starting with parallel spins.", "Its electrons could fill whole bands, but these overlap the next by at least 0.81 eV."]}, "run_times": {"relaxation_and_ground_state": ["The learned potential PET-MAD, first guess at the structure, which DFT may not use (8 atoms): 13 s on 4 vCPUs (AMD EPYC).", "Our DFT code, r²SCAN single point, 5 runs (8 atoms): from 9 s (7×7×7 k-mesh, light settings) to 18 s (9×9×9 k-mesh) on 4 vCPUs (AMD EPYC), summing to 70 s.", "Our DFT code, r²SCAN relaxation (8 atoms, 7×7×7 k-mesh, 7 steps): 8 s on 16 vCPUs (AMD EPYC).", "Our DFT code, r²SCAN single point with band energies (8 atoms, 7×7×7 k-mesh, bands at 280 k-points): 10 s on 16 vCPUs (AMD EPYC).", "Our DFT code, r²SCAN single point with density of states (8 atoms, 6×6×6 k-mesh, 12×12×12 k-mesh for the density of states): 10 s on 16 vCPUs (AMD EPYC).", "Our DFT code, r²SCAN+SOC single point with density of states (8 atoms, 6×6×6 k-mesh, 12×12×12 k-mesh for the density of states): 29 s on 16 vCPUs (AMD EPYC).", "Together these used 21 vCPU-minutes."]}}